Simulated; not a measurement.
{"formula": "Hg2P3Cl", "space_group": "C2/c", "property": "lattice thermal conductivity", "of": {"temperature_K": 300}, "method": {"name": "the phonons' Boltzmann equation with three-phonon, four-phonon and isotope scattering, and wave-like tunnelling between branches, on forces from r²SCAN", "program": "The DFT code, phono3py 4.13 and FourPhonon 1.3, with our own scripts for the force constants", "known_error": "In our test of r²SCAN near 300 K on 44 crystals that are bonded in three dimensions, it lay typically 13% above single crystals' measured values and 50% above polycrystals', and one in ten was off by a factor of 2."}, "notes": ["The crystal is taken as perfectly ordered, and any mixing of its elements on one kind of site, as in a solid solution, would usually lower the conductivity, and greatly if their masses differ widely.", "The conductivity is a mean over directions, for the perfect lattice as it is at 0 K, whether or not that survives to this temperature.", "The force constants were fitted to the forces in 118 randomly displaced supercells, with Born charges found by perturbation theory with r²SCAN.", "The strongest bonds set the cubic forces' share, which says little of a loosely held atom.", "The carriers' medians are weighted by the heat that each mode carries, and that of the free path needn't be the product of the other two. These medians follow whichever modes still carry the heat, so more scattering can raise them.", "Branches are counted from the lowest at each wavevector.", "The phonons' mesh has 686 wavevectors, and a listed mode's share of the heat is that of all its equivalent wavevectors together. The modes nearest Γ also stand for the longer waves that the mesh misses, so their shares, and those of the lowest frequencies, depend on the mesh. The four-phonon rates are sampled at random, so the lifetime and share of a mode that is scattered mostly that way can be far off.", "Tunnelling between branches is in the conductivity, and is left out of the shares of the heat and of the medians.", "Wavevectors q are in the reciprocal axes of the conventional cell.", "The values leave out spin–orbit coupling.", "The remaining notes are on the crystal's structure and ground state.", "The gap in r²SCAN is typically 20 to 30% too narrow, by our tests."], "values": {"conductivity_W_per_m_K": 1.6, "conductivity_by_axis_W_per_m_K": {"a": 1.8, "b": 1.5, "c": 1.6}, "principal_conductivities_W_per_m_K": [1.2, 1.5, 2.1], "isotopically_pure_conductivity_W_per_m_K": 1.6, "conductivity_in_100_nm_grains_W_per_m_K": 1.2, "conductivity_by_axis_within_one_100_nm_grain_W_per_m_K": {"a": 1.4, "b": 1.2, "c": 1.2}, "frequency_below_which_heat_is_carried_in_100_nm_grains_cm-1": {"50%": 59, "90%": 262}, "percent_of_heat_by_the_lowest_three_branches_in_100_nm_grains": 36, "lattice_thermal_diffusivity_mm2_per_s": 0.95, "isochoric_heat_capacity_MJ_per_m3_K": 1.67, "heat_carriers": {"median_free_path_nm": 10, "median_speed_km_per_s": 1.6, "median_lifetime_ps": 7.6, "percent_of_heat_capacity_that_carries_half_the_heat": 1.6}, "frequency_below_which_heat_is_carried_cm-1": {"50%": 39, "90%": 186}, "percent_of_heat_by_frequency_cm-1": {"0 to 50": 55, "50 to 100": 25, "100 to 150": 5, "150 to 200": 5, "200 to 250": 0, "250 to 300": 7, "over 300": 2}, "percent_of_heat_by_branch": {"1": 21, "2": 17, "3": 11, "4": 2, "5": 2, "6": 2, "7 to 36": 45}, "modes_that_carry_the_most_heat": [{"branch": 3, "at": "q = (0, 1/7, 0)", "equivalent_wavevectors": 2, "frequency_cm-1": 20, "speed_km_per_s": 3.5, "lifetime_ps": 54, "percent_of_heat": 3.3}, {"branch": 2, "at": "q = (1/7, 1/7, 0)", "equivalent_wavevectors": 4, "frequency_cm-1": 16, "speed_km_per_s": 1.9, "lifetime_ps": 74, "percent_of_heat": 2.4}, {"branch": 2, "at": "q = (1/7, 1/7, −1/7)", "equivalent_wavevectors": 4, "frequency_cm-1": 19, "speed_km_per_s": 2.2, "lifetime_ps": 48, "percent_of_heat": 2.1}, {"branch": 3, "at": "q = (0, 0, 1/7)", "equivalent_wavevectors": 2, "frequency_cm-1": 20, "speed_km_per_s": 3.1, "lifetime_ps": 36, "percent_of_heat": 2.1}, {"branch": 1, "at": "q = (1/7, 0, 0)", "equivalent_wavevectors": 2, "frequency_cm-1": 12, "speed_km_per_s": 1.9, "lifetime_ps": 97, "percent_of_heat": 2.0}, {"branch": 1, "at": "q = (0, 0, 1/7)", "equivalent_wavevectors": 2, "frequency_cm-1": 12, "speed_km_per_s": 1.9, "lifetime_ps": 89, "percent_of_heat": 1.9}, {"branch": 1, "at": "q = (1/7, 1/7, 0)", "equivalent_wavevectors": 4, "frequency_cm-1": 12, "speed_km_per_s": 1.6, "lifetime_ps": 77, "percent_of_heat": 1.9}, {"branch": 1, "at": "q = (0, 1/7, 1/7)", "equivalent_wavevectors": 4, "frequency_cm-1": 15, "speed_km_per_s": 1.6, "lifetime_ps": 70, "percent_of_heat": 1.8}], "heat_capacity_weighted_anharmonic_linewidth_percent_of_frequency": 2.6, "that_linewidth_without_four_phonon_scattering_percent": 1.4, "cubic_forces_at_classical_thermal_displacements_percent_of_harmonic": 16, "four_phonon_percent_of_heat_carrying_phonons_scattering": 32, "tunnelling_percent_of_conductivity": 7}, "structure": {"cell": {"a": 7.902, "b": 8.888, "c": 7.697, "beta": 97.99}, "sites": [["Hg", "8f", 0.2238, 0.1352, 0.1673], ["P", "4e", 0, 0.306, 0.25], ["P", "8f", 0.117, 0.4426, 0.4736], ["Cl", "4e", 0, 0.8722, 0.25]], "relaxed_in": "r²SCAN", "starting_structure": "a calculated one from the Materials Project"}, "ground_state": {"method": "r²SCAN", "program": "dft", "energy_above_hull_meV_per_atom": 0, "magnetic_order": "none"}, "notes_on_the_results": {"notes": ["The direction of the lowest principal value lies 36° from the normal to a and b.", "The conductivity would be 60% higher without four-phonon scattering, and unchanged in the relaxation-time approximation.", "Our own correction for the longest sound waves, which phono3py's mesh samples poorly, gives 11% of the conductivity.", "The grains' walls are taken to scatter every phonon. The conductivity in grains includes 0.11 W/(m K) of tunnelling, which was calculated again with the walls' scattering added to the modes' widths. The values by axis within one grain include tunnelling.", "Tunnelling isn't calculated again for the mean values without four-phonon scattering and with one isotope of each element, but is held at 0.11 W/(m K).", "By the fitted force constants, the lowest optical mode at Γ is 34 cm⁻¹, with 98% of its kinetic energy on Hg; and the lowest mode of the waves that double the cell, at the zone-boundary point q = (1, 0, 0), is 20 cm⁻¹, with 89% of its kinetic energy on Hg. Under 40 cm⁻¹ the fit can be off by tens of cm⁻¹, and can hide a weak instability. A mode can be low because its atoms are heavy, so these shares needn't show which atom is held most loosely.", "A separate calculation of its harmonic spectrum, by frozen waves, found no imaginary mode at its own wavevectors."]}, "run_times": {"this_property": ["Drawing of randomly displaced supercells: 2 s on 4 vCPUs (AMD EPYC).", "r²SCAN single point, 102 runs: from 8 s (60 atoms, 4 k-points) to 32 s (60 atoms, 9 k-points) on 16 vCPUs, summing to 26 min.", "r²SCAN single point, 20 runs: from 21 s (48 atoms, 4 k-points) to 31 s (36 atoms, 9 k-points) on 4 vCPUs (AMD EPYC), summing to 8.8 min.", "r²SCAN DFPT permittivity and Born charges with their ground state (12 atoms, 60 k-points, further k-points of its own for the field's response): 44 s on 16 vCPUs (AMD EPYC).", "phono3py and FourPhonon, phonon Boltzmann transport with three-phonon scattering and randomly sampled four-phonon processes, after a fit of force constants to given forces (12 atoms, 686 three-phonon q-points): 6.7 min on 16 vCPUs (AMD EPYC).", "Together these used 9.6 vCPU-hours."]}}